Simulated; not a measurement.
{"formula": "Ba4AgSb3O12", "space_group": "Im-3m", "property": "band gap under pressure", "method": {"name": "r²SCAN, from cells of slightly less and more volume with the shape and atoms relaxed, at 0 K", "program": "dft", "known_error": "In our tests of r²SCAN on nine mostly stiff crystals without moments, the gap's dE/d ln V was on average 1.0 eV from the measured one and its dE/dP 7 meV per GPa, though a soft crystal's error per GPa can be many times that."}, "notes": ["The slopes leave out spin–orbit coupling, which can change them.", "The remaining notes are on the crystal's structure and ground state.", "r²SCAN puts Cu's and Ag's filled d levels too high, so such a compound's gap is typically 0.8 to 1.5 eV too narrow, and can close."], "caution": "Some of these results are doubtful; see the notes after them.", "structure": {"cell": {"a": 8.362}, "sites": [["Ag", "2a", 0, 0, 0], ["Ba", "8c", 0.25, 0.25, 0.25], ["Sb", "6b", 0, 0.5, 0.5], ["O", "12d", 0.25, 0, 0.5], ["O", "12e", 0.2739, 0, 0]], "relaxed_in": "r²SCAN", "starting_structure": "a calculated one from the Alexandria database"}, "values": {"gap_slope_with_pressure_meV_per_GPa": -4.7, "gap_slope_with_log_volume_eV": 0.6, "least_direct_gap_slope_with_log_volume_eV": null, "hydrostatic_bulk_modulus_GPa": 129}, "ground_state": {"method": "r²SCAN", "program": "dft", "energy_above_hull_meV_per_atom": 0, "band_gap_eV": 0.42, "band_gap_with_spin_orbit_eV": 0.4, "magnetic_order": "none"}, "notes_on_the_results": {"notes": ["With 2% less and more volume (steps of 0.02 in ln V), and the shape and atoms relaxed, the pressure changes by +2.70 and −2.44 GPa, which is a bulk modulus of 129 GPa.", "The r²SCAN gap changes by −10 meV when squeezed and by +14 meV when stretched, so dE/d ln V is 0.60 eV and dE/dP is −4.7 meV per GPa.", "The least direct gap is given no slope, since the cell folds the bands of a smaller one.", "A slope of under 1 eV in the volume is within the method's error, so even its sign is unsure."]}, "run_times": {"this_property": ["r²SCAN relaxation in a fixed cell, 3 runs (20 atoms, 5×5×5 k-mesh): from 8 s (1 step) to 9 s (3 steps) on 16 vCPUs, summing to 25 s.", "r²SCAN single point with band energies, 3 runs (20 atoms, 5×5×5 k-mesh, bands at 8 k-points): 12 to 13 s each on 4 vCPUs (AMD EPYC), summing to 38 s.", "Together these used 9.2 vCPU-minutes."]}}